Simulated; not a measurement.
{"formula": "SrCuP", "space_group": "P6_3/mmc", "property": "orbital make-up of the electronic states", "method": {"name": "r²SCAN, with Löwdin's projections of the states", "program": "our DFT code", "known_error": "In our tests on 61 crystals, our DFT code and VASP agreed within 0.05 eV on a centre and 1 point on a share nine times in ten, but another choice of orbitals often changes a share by 10 to 60% of itself, and typically moves a centre by 0.1 eV, or by 0.3 for an early metal's d and 0.7 for a metal's p."}, "notes": ["Our DFT code projects the states on free atoms' orbitals, made orthogonal by Löwdin's method, and our own script averages over energy, so counts and shares are approximate.", "A shell's centre is the mean energy of the middle 80% of its filled states, over all its element's atoms, and its marks are the means around their 10% and 90% points. Its count includes its share of the bonds, so a formally empty shell has one too.", "Energies are from the Fermi level, and states are counted down to −12 eV, or −17 for P 3p. A shell may have gaps between its marks, so its centre is a mean and needn't be a level. Weight in a distant band can pull a mark far out, and the centre too.", "Densities of states are of both spins, and are converged to about 5%, except beside narrow peaks and in dips. Those at the Fermi level are averaged over about 0.1 eV, so beside a steep edge they take in its tail.", "The rest of the states lies in shells that aren't named, such as most elements' outer s, or in no orbital, as between the atoms. Most metals' empty p shells aren't projected on, so their neighbours' counts and shares take in part of that weight.", "The empty d shell of Sr is projected on for the shares, and not for the counts.", "The d shell of Sr is wide enough to take in part of the neighbours' states, so its weight at the Fermi level can be too high."], "caution": "The crystal's structure or ground state is in some doubt; see the notes after the results.", "structure": {"cell": {"a": 4.104, "c": 8.514}, "sites": [["Sr", "2a", 0, 0, 0], ["Cu", "2c", "1/3", "2/3", 0.25], ["P", "2d", "1/3", "2/3", 0.75]], "relaxed_in": "r²SCAN", "starting_structure": "a calculated one from the Materials Project"}, "values": {"filled_shells": {"Cu 3d": {"electrons_per_atom": 9.8, "centre_eV": -3.51, "lower_mark_eV": -4.4, "upper_mark_eV": -2.3}, "P 3p": {"electrons_per_atom": 4.7, "centre_eV": -3.32, "lower_mark_eV": -5.4, "upper_mark_eV": -1.5}}, "states_at_the_fermi_level_per_eV_per_atom": 0.048, "mean_states_per_eV_per_atom_in_ranges_from_the_fermi_level": {"−1.5 to 0 eV": 0.16, "−0.3 to 0 eV": 0.032, "0 to 0.3 eV": 0.13, "0 to 1.5 eV": 0.37}, "shares_at_the_fermi_level_percent": {"Sr 4d": 62, "P 3p": 16, "Cu 3d": 6, "the rest": 16}, "states_at_the_fermi_level_per_eV_per_atom_of_its_element": {"Sr 4d": 0.089, "Cu 3d": 0.008, "P 3p": 0.023}}, "ground_state": {"method": "r²SCAN", "program": "our DFT code", "energy_above_hull_meV_per_atom": 0, "magnetic_order": "none"}, "notes_on_the_results": {"notes": ["Within 1.5 eV of the Fermi level the density of states, per eV and atom and averaged over about 0.1 eV, is highest (0.64) at +0.60 eV. It stays above half of that from +0.38 to +1.28 eV. Within 1.5 eV of the Fermi level it is lowest (0.028) at −0.10 eV.", "The remaining notes are on the crystal's structure and ground state.", "The ground state's bands, in r²SCAN, touch or overlap only slightly, and that functional can close a real gap."]}, "run_times": {"this_property": ["Our DFT code, r²SCAN single point with density of states, 2 runs (6 atoms, 400 k-points, 2,888-point k-mesh for the density of states): 12 s each on 4 vCPUs (AMD EPYC).", "Of these, the runs added for the analysis of the shells used 48 vCPU-seconds.", "Of these, the runs added for the analysis of the Fermi level used 48 vCPU-seconds."]}}